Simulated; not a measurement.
{"material": "I4/m XeIF₇(112) on F-43m CdS(110)", "family": "junctions of semiconductors and insulators", "design": {"substrate": "CdS F-43m", "film": "XeIF7", "fit": 1}, "method": "One abrupt interface between two stoichiometric slabs in vacuum, at 0 K, with the film strained to the substrate. Indices are on the axes of each space group's standard setting. Each crystal was relaxed beforehand in r²SCAN+rVV10 in VASP. The learned potential PET-MAD ranked its faces and endings, and with D3 chose the arrangement, and but for magnetic metals and some other magnets set the film's thinning and inner displacements and each slab's far face, which DFT holds as they are. r²SCAN+rVV10 in our DFT code (PAW, 480 eV, dipole correction) relaxed up to 6 Å on each side of the interface, and the same atoms of each slab alone, for up to three pairs of endings. The values are those of the pair with the highest work of separation less the cost of its two cuts, which is the potential's less what the bare slabs gain in DFT. Band edges are those of the unstrained bulk crystals in HSE06, plus any spin–orbit shift from r²SCAN in VASP, lined up by the atoms' potentials in each slab's middle, and followed to the interface along any field there.", "check_against_measurements": {"summary": "The valence offsets were compared with published measurements on 103 pairs, whatever face was measured, and the conduction offsets on 40, many of them derived from measured gaps. They were 0.91 and 0.93 eV off (root mean square). Half of the valence offsets were within 0.38 eV, but 19 missed by over 1 eV, and the worst by 3.9 eV. Sorted afterwards, those with a face that is said to be made neutral by a partly filled plane, or with a warning of a field, did no better than predicting no change, and those with a gap of over 6 eV were about 1.2 eV off. The work and the dipole are unchecked. About a fifth of the library was added after this comparison: most of its magnets, ordered alloys and semimetals, every crystal of over 24 atoms, and those with Pr, Nd or a noble gas.", "properties": {"valence offset": {"bar": "missed, with a mean error in a change of 0.92 eV, against a bar of 0.35 and 1.76 for predicting no change", "least_change_taken_as_resolved": "0.95 eV"}, "conduction offset": {"bar": "missed, with a mean error in a change of 0.70 eV, against a bar of 0.35 and 1.42 for predicting no change", "least_change_taken_as_resolved": "0.95 eV"}}}, "known_limit": "Our DFT code often warns that a k-mesh, which is shifted off Γ, lacks the crystal's symmetry. For 107 bulk crystals with that warning, the HSE06 gaps were within 0.1 eV of VASP's. Its effect on the slabs is untested.", "warnings": ["Nothing tests how far the two crystals would react in time, or whether this interface could be grown. Other faces, endings or oxygen contents can give very different values."], "caution": "Some of these results are doubtful; see the notes after them.", "substrate": {"formula": "CdS", "space_group": "F-43m", "lattice_lengths_A": [5.862, 5.862, 5.862], "face": "(110)", "cells_in_the_ending": 1, "outer_planes_before_relaxing": "CdS, CdS at 2.1 Å", "on_the_relaxed_bare_face": "each element's outermost atom lies at a depth of 0.0 Å for S and 0.7 Å for Cd", "hse06_gap_eV": 2.11, "r2scan_rvv10_gap_without_spin_orbit_coupling_eV": 1.5, "spin_orbit_coupling_included": true, "bare_ionisation_energy_eV": 6.7, "bare_electron_affinity_eV": 4.59}, "film": {"formula": "XeIF7", "space_group": "I4/m", "lattice_lengths_A": [7.415, 7.415, 10.536], "face": "(112)", "cells_in_the_ending": 1, "outer_planes_before_relaxing": "F₃, F₂ at 0.5 Å, IF₂ at 0.9 Å, Xe₂ at 1.3 Å", "on_the_relaxed_bare_face": "each element's outermost atom lies at a depth of 0.0 Å for F, 1.3 Å for I and 1.7 Å for Xe", "note": "The lattice lengths are the unstrained crystal's, and the bare levels the strained film's.", "hse06_gap_eV": 4.69, "r2scan_rvv10_gap_without_spin_orbit_coupling_eV": 3.56, "spin_orbit_coupling_included": true, "bare_ionisation_energy_eV": 9.43, "bare_electron_affinity_eV": 4.73}, "fit": "1 cell of XeIF₇(112) on 3 of CdS(110), with [11-1] along [1-1-2], in 72.9 Å² and 156 atoms; the film is strained by −3.2% and −3.4% in the plane and +2.8% along its normal", "values": {"valence_offset_eV": -2.92, "conduction_offset_eV": -0.34, "work_of_separation_J_per_m2": 0.26, "shortest_distance_across_A": 2.53, "interface_dipole_eV": -0.19, "alignment": "staggered (type II), with the lower conduction edge in XeIF₇ and the higher valence edge in CdS"}, "standard_errors": {}, "definitions": {"valence_offset_eV": "The film's valence edge less the substrate's.", "conduction_offset_eV": "The film's conduction edge less the substrate's.", "work_of_separation_J_per_m2": "The energy to part the interface into two relaxed slabs, with the film still strained.", "shortest_distance_across_A": "The shortest distance between an atom of the substrate and one of the film.", "interface_dipole_eV": "How far joining raises the film's levels against the substrate's, from where a common vacuum level puts them."}, "search": ["the learned potential PET-MAD, with D3's dispersion, relaxed 32 placings, and has a work of separation of 0.38 J/m² for this one", "CdS ends, before relaxing and in one cell of its face, in CdS, CdS at 2.1 Å", "XeIF₇ ends, before relaxing and in one cell of its face, in F₃, F₂ at 0.5 Å, IF₂ at 0.9 Å, Xe₂ at 1.3 Å"], "other_endings": [], "bonding": "shortest distance across 2.53 Å (F–Cd, the film's atom first); contacts within 1.17 times their covalent radii and 0.7 Å of both atoms' shortest: none", "structure": {"cell_A": [[4.145, 5.862, 0.0], [-8.29, 5.862, 0.0], [0.0, 0.0, 56.0]], "symbols": "Cd S Cd S Cd S Cd S Cd S Cd S Cd S Cd S Cd S Cd S Cd S Cd S Cd S Cd S Cd S Cd S Cd S Cd S Cd S Cd S Cd S Cd S Cd S Cd S Cd S Cd S Cd S Cd S Cd S Cd S Cd S Cd S Cd S F F F F F F F I Xe Xe I F F F F F F F F F F F F F F I Xe Xe I F F F F F F F F F F F F F F I Xe Xe I F F F F F F F F F F F F F F I Xe Xe I F F F F F F F F F F F F F F I Xe Xe I F F F F F F F", "substrate_atoms": 66, "positions_from_the_learned_potential_A": [[-4.14, 6.3, 7.95], [-2.06, 7.45, 7.3], [-2.07, 8.83, 9.39], [-4.14, 10.28, 9.56], [-4.14, 5.91, 11.63], [-2.07, 7.37, 11.54], [-2.07, 8.79, 13.64], [-4.15, 10.26, 13.64], [-4.15, 5.86, 15.71], [-2.07, 7.33, 15.71], [-2.07, 8.79, 17.78], [-4.15, 10.26, 17.78], [-4.15, 5.86, 19.86], [-2.07, 7.33, 19.86], [-2.07, 8.79, 21.93], [-4.15, 10.26, 21.93], [-4.15, 5.88, 24.02], [-2.08, 7.35, 24.01], [-2.06, 8.76, 26.18], [-4.12, 10.24, 26.04], [-4.14, 6.17, 27.94], [-2.05, 7.44, 28.27], [0.01, 0.44, 7.95], [-6.21, 7.45, 7.3], [2.08, 2.96, 9.39], [0.01, 4.42, 9.56], [0.0, 0.05, 11.63], [-6.21, 7.37, 11.54], [2.07, 2.93, 13.64], [0.0, 4.4, 13.64], [0.0, 0.0, 15.71], [-6.22, 7.33, 15.71], [2.07, 2.93, 17.78], [0.0, 4.4, 17.78], [0.0, 0.0, 19.86], [-6.22, 7.33, 19.86], [2.07, 2.93, 21.93], [0.0, 4.4, 21.93], [0.01, 0.01, 24.01], [-6.22, 7.35, 24.01], [-6.21, 8.8, 26.17], [-0.07, 4.28, 25.96], [-0.0, 0.34, 27.78], [-6.23, 7.47, 28.27], [0.01, 6.3, 7.95], [-2.06, 1.59, 7.3], [-2.07, 2.96, 9.39], [-4.14, 4.42, 9.56], [0.0, 5.91, 11.63], [-2.07, 1.51, 11.54], [-2.07, 2.93, 13.64], [-4.15, 4.4, 13.64], [0.0, 5.86, 15.71], [-2.07, 1.47, 15.71], [-2.07, 2.93, 17.78], [-4.15, 4.4, 17.78], [0.0, 5.86, 19.86], [-2.07, 1.47, 19.86], [-2.07, 2.93, 21.93], [-4.15, 4.4, 21.93], [-0.03, 5.87, 24.0], [2.05, 7.3, 23.94], [-2.18, 2.87, 26.08], [-4.17, 4.44, 26.09], [-0.13, 5.96, 27.79], [1.95, 7.26, 28.03], [0.48, 7.71, 48.05], [-4.36, 5.71, 48.7], [0.25, 3.29, 48.06], [-0.33, 0.9, 47.96], [-2.24, 4.25, 48.03], [-6.27, 7.3, 47.62], [-2.03, 8.54, 47.45], [-4.0, 4.44, 47.31], [-3.86, 9.12, 46.84], [0.23, 6.19, 46.77], [0.46, 1.99, 46.67], [2.58, 3.84, 46.26], [-5.49, 5.13, 46.3], [-1.37, 2.21, 46.19], [-3.18, 5.92, 46.51], [-3.48, 3.61, 45.66], [-7.85, 6.2, 45.7], [0.0, 4.62, 45.49], [-5.72, 7.61, 44.38], [2.21, 6.04, 44.31], [-1.82, 9.07, 44.14], [-2.4, 6.72, 43.95], [-4.26, 10.03, 43.87], [-0.04, 7.26, 43.64], [0.05, 2.52, 43.64], [2.2, 4.4, 43.33], [-1.76, 3.2, 43.03], [-5.93, 6.12, 43.01], [-1.6, 7.84, 42.69], [-3.57, 3.88, 42.43], [0.63, 5.0, 42.41], [-3.45, 8.07, 42.21], [3.04, 5.49, 42.08], [-5.84, 9.03, 41.88], [-1.58, 6.2, 41.72], [-6.13, 4.64, 41.64], [0.52, 7.62, 40.57], [-4.02, 6.05, 40.46], [0.23, 3.22, 40.29], [-0.35, 0.91, 40.11], [-2.15, 4.19, 39.98], [-6.23, 7.25, 39.77], [-2.01, 8.41, 39.8], [-4.0, 4.42, 39.49], [-3.82, 9.08, 39.21], [0.3, 6.14, 39.19], [0.49, 1.99, 38.87], [2.66, 3.89, 38.61], [-5.58, 5.02, 38.59], [-1.37, 2.22, 38.4], [-3.17, 5.51, 38.26], [-3.76, 3.19, 38.07], [-7.79, 6.22, 37.9], [0.09, 4.65, 37.82], [-5.69, 7.63, 36.75], [2.21, 6.06, 36.65], [-1.83, 9.1, 36.48], [-2.41, 6.79, 36.29], [-4.22, 10.07, 36.16], [-0.01, 7.27, 35.95], [0.07, 2.56, 35.98], [2.22, 4.43, 35.68], [-1.74, 3.24, 35.36], [-5.88, 6.16, 35.37], [-1.57, 7.89, 35.04], [-3.56, 3.9, 34.7], [0.69, 5.04, 34.71], [-3.39, 8.12, 34.49], [3.05, 5.55, 34.42], [-5.84, 9.06, 34.22], [-1.58, 6.26, 34.02], [-6.06, 4.68, 33.95], [0.55, 7.75, 32.79], [-4.05, 6.19, 32.7], [0.3, 3.45, 32.49], [-0.63, 1.2, 32.48], [-2.26, 4.34, 32.2], [-6.48, 7.16, 32.26], [-2.0, 8.5, 32.04], [-4.1, 4.54, 31.75], [-3.88, 9.08, 31.51], [0.33, 6.31, 31.4], [0.41, 2.07, 31.21], [2.55, 3.8, 30.92], [-5.64, 5.14, 30.75], [-1.31, 2.58, 30.58], [-3.3, 5.68, 30.44], [-3.87, 3.33, 30.28], [0.07, 0.32, 30.33], [0.12, 4.88, 29.9]], "relaxed_positions_A": [[-4.14, 6.3, 7.95], [-2.06, 7.45, 7.3], [-2.07, 8.83, 9.39], [-4.14, 10.28, 9.56], [-4.14, 5.91, 11.63], [-2.07, 7.37, 11.54], [-2.07, 8.79, 13.64], [-4.15, 10.26, 13.64], [-4.15, 5.86, 15.71], [-2.07, 7.33, 15.71], [-2.07, 8.79, 17.78], [-4.15, 10.26, 17.78], [-4.15, 5.86, 19.86], [-2.07, 7.33, 19.86], [-2.07, 8.79, 21.93], [-4.15, 10.26, 21.93], [-4.14, 5.89, 23.97], [-2.06, 7.36, 24.03], [-2.02, 8.78, 26.17], [-4.11, 10.23, 26.02], [-4.1, 6.25, 27.81], [-2.03, 7.48, 28.3], [0.01, 0.44, 7.95], [-6.21, 7.45, 7.3], [2.08, 2.96, 9.39], [0.01, 4.42, 9.56], [0.0, 0.05, 11.63], [-6.21, 7.37, 11.54], [2.07, 2.93, 13.64], [0.0, 4.4, 13.64], [0.0, 0.0, 15.71], [-6.22, 7.33, 15.71], [2.07, 2.93, 17.78], [0.0, 4.4, 17.78], [0.0, 0.0, 19.86], [-6.22, 7.33, 19.86], [2.07, 2.93, 21.93], [0.0, 4.4, 21.93], [0.01, 0.02, 23.97], [-6.22, 7.36, 24.03], [-6.21, 8.81, 26.14], [-0.04, 4.32, 25.98], [0.01, 0.34, 27.69], [-6.22, 7.46, 28.27], [0.01, 6.3, 7.95], [-2.06, 1.59, 7.3], [-2.07, 2.96, 9.39], [-4.14, 4.42, 9.56], [0.0, 5.91, 11.63], [-2.07, 1.51, 11.54], [-2.07, 2.93, 13.64], [-4.15, 4.4, 13.64], [0.0, 5.86, 15.71], [-2.07, 1.47, 15.71], [-2.07, 2.93, 17.78], [-4.15, 4.4, 17.78], [0.0, 5.86, 19.86], [-2.07, 1.47, 19.86], [-2.07, 2.93, 21.93], [-4.15, 4.4, 21.93], [-0.01, 5.87, 23.97], [2.06, 7.32, 23.98], [-2.14, 2.9, 26.09], [-4.15, 4.45, 26.07], [-0.07, 6.07, 27.73], [2.02, 7.32, 28.11], [0.47, 7.77, 48.05], [-4.38, 5.77, 48.7], [0.24, 3.34, 48.06], [-0.34, 0.95, 47.95], [-2.25, 4.3, 48.02], [-6.28, 7.35, 47.62], [-2.04, 8.6, 47.44], [-4.01, 4.5, 47.3], [-3.87, 9.17, 46.83], [0.22, 6.24, 46.76], [0.45, 2.05, 46.67], [2.56, 3.9, 46.26], [-5.5, 5.19, 46.3], [-1.39, 2.27, 46.19], [-3.19, 5.97, 46.51], [-3.5, 3.67, 45.66], [-7.86, 6.25, 45.7], [-0.01, 4.67, 45.48], [-5.74, 7.67, 44.38], [2.2, 6.1, 44.31], [-1.83, 9.13, 44.13], [-2.42, 6.77, 43.95], [-4.27, 10.09, 43.86], [-0.06, 7.31, 43.63], [0.04, 2.58, 43.64], [2.19, 4.45, 43.33], [-1.77, 3.26, 43.02], [-5.94, 6.18, 43.01], [-1.61, 7.9, 42.68], [-3.58, 3.94, 42.42], [0.62, 5.06, 42.41], [-3.46, 8.12, 42.21], [3.03, 5.55, 42.08], [-5.86, 9.09, 41.88], [-1.59, 6.26, 41.72], [-6.15, 4.69, 41.64], [0.5, 7.67, 40.56], [-4.03, 6.1, 40.46], [0.22, 3.28, 40.29], [-0.36, 0.97, 40.11], [-2.17, 4.25, 39.98], [-6.25, 7.31, 39.76], [-2.02, 8.46, 39.8], [-4.02, 4.47, 39.49], [-3.83, 9.13, 39.2], [0.29, 6.19, 39.19], [0.47, 2.05, 38.86], [2.65, 3.95, 38.61], [-5.59, 5.07, 38.59], [-1.38, 2.28, 38.39], [-3.18, 5.56, 38.26], [-3.77, 3.24, 38.06], [-7.8, 6.27, 37.9], [0.08, 4.71, 37.82], [-5.7, 7.69, 36.75], [2.2, 6.12, 36.64], [-1.84, 9.15, 36.47], [-2.43, 6.84, 36.29], [-4.23, 10.12, 36.16], [-0.02, 7.32, 35.95], [0.06, 2.61, 35.98], [2.21, 4.49, 35.67], [-1.76, 3.27, 35.35], [-5.91, 6.21, 35.37], [-1.59, 7.93, 35.04], [-3.57, 3.94, 34.75], [0.69, 5.09, 34.72], [-3.41, 8.15, 34.52], [3.03, 5.59, 34.44], [-5.84, 9.11, 34.25], [-1.61, 6.28, 34.08], [-6.11, 4.71, 34.01], [0.52, 7.76, 32.84], [-4.08, 6.2, 32.75], [0.33, 3.47, 32.5], [-0.47, 1.2, 32.58], [-2.25, 4.41, 32.26], [-6.4, 7.26, 32.15], [-2.03, 8.52, 32.06], [-4.07, 4.57, 31.77], [-3.89, 9.12, 31.47], [0.32, 6.32, 31.42], [0.39, 2.09, 31.2], [2.58, 3.87, 30.89], [-5.62, 5.14, 30.81], [-1.4, 2.5, 30.78], [-3.3, 5.72, 30.52], [-3.82, 3.37, 30.32], [0.1, 0.34, 30.42], [0.1, 4.89, 29.96]], "largest_force_eV_per_A": 0.106}, "notes_on_the_results": {"warnings": ["XeIF₇ relaxed to a volume 10% under that of the measured structure from which it started.", "This crystal is an adduct of XeF₂ and IF₅ molecules."]}, "run_times": ["structure search with the learned potential PET-MAD and D3 (156 atoms): 655 s on 16 vCPUs (AMD EPYC).", "r²SCAN+rVV10 potentials and edges of a bulk crystal in our DFT code, 2 runs (2 to 18 atoms): 9 to 13 s each on 16 vCPUs (AMD EPYC, Intel Xeon).", "HSE06 band edges of a bulk crystal in our DFT code, 2 runs (2 to 18 atoms): 7 to 17 s each on 16 vCPUs (AMD EPYC, Intel Xeon).", "r²SCAN+rVV10 relaxation of a slab in our DFT code, 3 runs (66 to 156 atoms): 29 to 885 s each on 16 vCPUs (AMD EPYC).", "r²SCAN+rVV10 single point of a slab in our DFT code, 3 runs (66 to 156 atoms): 38 to 163 s each on 16 vCPUs (AMD EPYC)."]}